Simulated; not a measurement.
{"material": "amorphous Nb₀.₉Hf₀.₁O₂.₄₅ on Ge", "family": "amorphous insulators on silicon, germanium and other cubic channels", "design": {"channel": "Ge", "host": "Nb", "guest": "Hf", "share": 0.1, "nitrogen": 0}, "what": "one periodic stack of amorphous Nb₀.₉Hf₀.₁O₂.₄₅ and Ge(001), with two interfaces", "formula": "Hf4Nb32Ge88O104", "method": "A stack is periodic, with two abrupt interfaces on Ge(001), and has no native oxide, interlayer, hydrogen or fixed charge. The insulator has just enough extra anions to take the electrons of the faces' cut bonds. The insulator was melted and quenched between the faces by the learned potential PET-MAD, with every mass set to 25 u, under restraints that keep the channel whole, its back bonds free of anions, the anions apart and the film unpolarised. Then r²SCAN relaxed it for up to about eight steps at one k-point, with the channel's inner planes held, and lined up the two sides by the potentials at their atoms. The insulator's edges are medians over 6 cells of the glass alone, which PET-MAD quenched and r²SCAN relaxed. They are from PBE0 with 1/ε∞ of exact exchange, in one snapshot of PET-MAD's zero-point and 300 K vibrations. The channel's edges are HSE06's at r²SCAN's lattice, with the valence edge raised as spin–orbit coupling raises r²SCAN's. The code is our DFT code, but for the channel's lattice and spin–orbit shift and the glass's ε∞, which are VASP's.", "check_against_measurements": {"summary": "This method failed its check, against internal photoemission from one group on 12 channels and photoemission from seven groups on silicon. Between channels, a change in the insulator's conduction edge over the channel's valence edge was 0.68 eV off (root mean square), where 0.5 was allowed and predicting no change gives 0.70. A change of insulator was 0.69 eV off for electrons, against 0.64, and 0.87 for holes, against 0.92. Without silica, both were about twice as far off as predicting no change. Against internal photoemission, the conduction edges of insulators other than silica lay 0.5 eV too low on silicon, on average, and 0.5 eV too high on germanium. Barriers for holes were 0.7 eV too high on average, and Al₂O₃'s and HfO₂'s on silicon 0.9 to 2.3 eV too high. Nine of the alloy channels weren't compared, SiGe among them. The channel's gap, which the barrier for electrons subtracts, is unchecked, as are the density, the permittivity and the bonds.", "properties": {}}, "caveats": ["The potential feels no long-range field, and it sets where the ions near the interface end up, and so the interface's dipole. Melting eight pairs again in r²SCAN moved their mean barriers by up to 0.7 eV, and the standard errors leave that out.", "A stack has a gap if r²SCAN gives it over 0.3 eV at its one k-point. The others are averaged in, and the mean is unsound if they are the majority.", "By our own rule, a cell is partly crystallised if its cations' strongest Bragg peak is over half a perfect crystal's. Glassy ones have 0.15 to 0.4 of it, and some lie between.", "The hybrid's gaps of these glasses can miss those of real films by about 2 eV either way. Silica's is 9.9 eV against a measured 8.9 (Afanas'ev and Stesmans, 2000)."], "this_stack": {"electron_barrier_ev": 1.194, "hole_barrier_ev": 3.541, "r2scan_gap_at_one_k_point_ev": 0.72}, "mean_of_all_stacks": {"electron_barrier_ev": 1.353, "hole_barrier_ev": 3.382, "percent_with_a_gap": 100.0}, "partly_crystallised": false, "strongest_bragg_peak_of_the_cations": 0.232, "mean_atom_of_the_channel_faces": {"bonds_to_insulator_anions": 2.125, "bonds_to_insulator_cations": 0.0, "bonds_along_the_face": 0.0, "share_with_under_four_bonds": 0.0}, "largest_force_left_ev_angstrom": 0.082, "quench_ps": 13.8, "structure_from_learned_potential": {"lattice_angstrom": [[11.361, 0.0, 0.0], [0.0, 11.361, 0.0], [0.0, 0.0, 39.199]], "sites_fractional": [["Ge", 0.0254, 0.0083, 0.3644], ["Ge", 0.2249, 0.2223, 0.3684], ["Ge", 0.9815, 0.501, 0.3595], ["Ge", 0.2686, 0.792, 0.3662], ["Ge", 0.489, 0.9779, 0.3625], ["Ge", 0.7823, 0.2806, 0.3673], ["Ge", 0.4996, 0.5362, 0.3614], ["Ge", 0.7247, 0.7255, 0.3592], ["Ge", 0.1316, 0.3775, 0.33], ["Ge", 0.3709, 0.1229, 0.3294], ["Ge", 0.1284, 0.8785, 0.3249], ["Ge", 0.364, 0.6411, 0.3233], ["Ge", 0.6194, 0.3769, 0.3321], ["Ge", 0.8803, 0.1278, 0.3307], ["Ge", 0.6335, 0.8823, 0.3254], ["Ge", 0.8669, 0.6242, 0.3219], ["Ge", 0.0037, 0.2523, 0.2924], ["Ge", 0.2531, 0.0025, 0.2897], ["Ge", 0.0007, 0.7509, 0.29], ["Ge", 0.2521, 0.4995, 0.2906], ["Ge", 0.4998, 0.2501, 0.2933], ["Ge", 0.7586, 0.008, 0.2912], ["Ge", 0.5039, 0.7543, 0.2893], ["Ge", 0.7409, 0.4919, 0.2899], ["Ge", 0.125, 0.125, 0.2536], ["Ge", 0.375, 0.375, 0.2536], ["Ge", 0.125, 0.625, 0.2536], ["Ge", 0.375, 0.875, 0.2536], ["Ge", 0.625, 0.125, 0.2536], ["Ge", 0.875, 0.375, 0.2536], ["Ge", 0.625, 0.625, 0.2536], ["Ge", 0.875, 0.875, 0.2536], ["Ge", 0.0, 0.0, 0.2174], ["Ge", 0.25, 0.25, 0.2174], ["Ge", 0.0, 0.5, 0.2174], ["Ge", 0.25, 0.75, 0.2174], ["Ge", 0.5, 0.0, 0.2174], ["Ge", 0.75, 0.25, 0.2174], ["Ge", 0.5, 0.5, 0.2174], ["Ge", 0.75, 0.75, 0.2174], ["Ge", 0.125, 0.375, 0.1811], ["Ge", 0.375, 0.125, 0.1811], ["Ge", 0.125, 0.875, 0.1811], ["Ge", 0.375, 0.625, 0.1811], ["Ge", 0.625, 0.375, 0.1811], ["Ge", 0.875, 0.125, 0.1811], ["Ge", 0.625, 0.875, 0.1811], ["Ge", 0.875, 0.625, 0.1811], ["Ge", 0.0, 0.25, 0.1449], ["Ge", 0.25, 0.0, 0.1449], ["Ge", 0.0, 0.75, 0.1449], ["Ge", 0.25, 0.5, 0.1449], ["Ge", 0.5, 0.25, 0.1449], ["Ge", 0.75, 0.0, 0.1449], ["Ge", 0.5, 0.75, 0.1449], ["Ge", 0.75, 0.5, 0.1449], ["Ge", 0.125, 0.125, 0.1087], ["Ge", 0.375, 0.375, 0.1087], ["Ge", 0.125, 0.625, 0.1087], ["Ge", 0.375, 0.875, 0.1087], ["Ge", 0.625, 0.125, 0.1087], ["Ge", 0.875, 0.375, 0.1087], ["Ge", 0.625, 0.625, 0.1087], ["Ge", 0.875, 0.875, 0.1087], ["Ge", 0.9916, 0.0064, 0.0742], ["Ge", 0.2493, 0.2532, 0.0712], ["Ge", 0.9973, 0.5028, 0.0716], ["Ge", 0.2523, 0.7484, 0.0707], ["Ge", 0.4938, 0.0032, 0.0724], ["Ge", 0.7503, 0.2538, 0.0716], ["Ge", 0.4967, 0.5057, 0.0714], ["Ge", 0.7517, 0.7496, 0.0716], ["Ge", 0.1239, 0.3824, 0.0358], ["Ge", 0.3672, 0.1217, 0.0344], ["Ge", 0.1182, 0.883, 0.0409], ["Ge", 0.3794, 0.6284, 0.0313], ["Ge", 0.626, 0.3835, 0.0365], ["Ge", 0.8695, 0.124, 0.0357], ["Ge", 0.624, 0.8816, 0.0388], ["Ge", 0.8745, 0.6235, 0.0335], ["Ge", 0.023, 0.2271, 0.0038], ["Ge", 0.2194, 0.0087, 0.0002], ["Ge", 0.9724, 0.7897, 0.0039], ["Ge", 0.2311, 0.5189, 0.9964], ["Ge", 0.5151, 0.2395, 0.0038], ["Ge", 0.7226, 0.0174, 0.0001], ["Ge", 0.5336, 0.745, 0.9991], ["Ge", 0.7312, 0.5178, 0.9963], ["Nb", 0.2898, 0.3114, 0.4547], ["O", 0.4263, 0.5154, 0.4006], ["O", 0.7506, 0.8071, 0.9234], ["O", 0.1154, 0.9187, 0.8293], ["O", 0.1437, 0.8565, 0.7625], ["O", 0.9335, 0.0684, 0.9438], ["O", 0.4232, 0.4591, 0.8893], ["O", 0.731, 0.5267, 0.8197], ["Nb", 0.906, 0.9983, 0.739], ["O", 0.8379, 0.2687, 0.8337], ["Nb", 0.6389, 0.136, 0.7681], ["O", 0.133, 0.1312, 0.9865], ["O", 0.2457, 0.896, 0.4036], ["O", 0.1688, 0.6447, 0.9779], ["O", 0.9943, 0.4891, 0.8304], ["Nb", 0.3834, 0.3847, 0.9338], ["O", 0.5464, 0.2136, 0.634], ["O", 0.9419, 0.4058, 0.907], ["O", 0.3299, 0.2552, 0.8375], ["O", 0.6734, 0.9933, 0.8842], ["O", 0.7703, 0.4708, 0.955], ["O", 0.1352, 0.1948, 0.7149], ["O", 0.1019, 0.1969, 0.8366], ["O", 0.9546, 0.2916, 0.968], ["O", 0.4803, 0.2998, 0.9627], ["Nb", 0.6217, 0.2604, 0.5929], ["O", 0.287, 0.2594, 0.409], ["O", 0.1119, 0.3345, 0.6666], ["O", 0.6326, 0.5948, 0.9073], ["O", 0.6861, 0.2995, 0.4848], ["Nb", 0.8778, 0.9125, 0.9399], ["O", 0.1294, 0.4451, 0.7337], ["Nb", 0.768, 0.3577, 0.4449], ["O", 0.0733, 0.6752, 0.9075], ["O", 0.9752, 0.0307, 0.6978], ["O", 0.1808, 0.4188, 0.8781], ["O", 0.776, 0.1937, 0.5904], ["O", 0.1836, 0.6256, 0.4552], ["O", 0.4451, 0.5404, 0.947], ["O", 0.4447, 0.9706, 0.9083], ["Nb", 0.0421, 0.3023, 0.5069], ["O", 0.7088, 0.3993, 0.8782], ["O", 0.8811, 0.257, 0.6865], ["O", 0.5331, 0.7813, 0.8898], ["O", 0.9042, 0.8382, 0.7483], ["O", 0.7167, 0.993, 0.9542], ["O", 0.6175, 0.6289, 0.3743], ["O", 0.2485, 0.6644, 0.3919], ["O", 0.3304, 0.9924, 0.4669], ["O", 0.557, 0.2208, 0.7235], ["Nb", 0.7715, 0.5037, 0.9062], ["Nb", 0.2826, 0.6378, 0.8178], ["O", 0.5291, 0.828, 0.9609], ["O", 0.1151, 0.1205, 0.3825], ["O", 0.0429, 0.4723, 0.5061], ["Nb", 0.3727, 0.3421, 0.7984], ["O", 0.32, 0.2491, 0.9087], ["O", 0.4766, 0.2054, 0.7858], ["Hf", 0.184, 0.7681, 0.9406], ["O", 0.358, 0.363, 0.684], ["O", 0.0098, 0.8106, 0.9591], ["Nb", 0.3305, 0.6097, 0.4312], ["Nb", 0.8768, 0.6007, 0.8189], ["O", 0.3651, 0.5174, 0.7973], ["O", 0.7567, 0.0651, 0.7381], ["O", 0.0142, 0.2456, 0.5515], ["Nb", 0.0111, 0.1904, 0.6766], ["Nb", 0.7415, 0.1083, 0.8573], ["O", 0.6403, 0.6396, 0.9872], ["O", 0.6588, 0.443, 0.428], ["O", 0.3243, 0.7724, 0.7946], ["O", 0.4116, 0.7453, 0.4436], ["Nb", 0.3902, 0.1266, 0.7466], ["Nb", 0.9498, 0.7497, 0.4125], ["O", 0.9506, 0.8932, 0.8974], ["Nb", 0.0707, 0.4495, 0.7791], ["O", 0.9804, 0.0779, 0.7742], ["O", 0.9657, 0.7109, 0.4563], ["Hf", 0.4775, 0.2397, 0.6805], ["O", 0.852, 0.8865, 0.9928], ["O", 0.8927, 0.056, 0.8397], ["Nb", 0.9449, 0.2272, 0.9228], ["Nb", 0.2379, 0.9195, 0.7989], ["O", 0.2418, 0.9101, 0.9668], ["Nb", 0.0414, 0.7259, 0.7527], ["O", 0.0113, 0.6066, 0.3941], ["O", 0.1941, 0.3872, 0.8016], ["O", 0.6884, 0.0646, 0.8074], ["O", 0.5215, 0.3959, 0.8181], ["O", 0.4213, 0.8341, 0.3659], ["O", 0.4246, 0.2391, 0.4733], ["Nb", 0.6077, 0.8928, 0.9217], ["O", 0.6956, 0.2875, 0.7824], ["O", 0.0874, 0.1982, 0.9021], ["Nb", 0.9628, 0.1816, 0.8136], ["O", 0.5994, 0.0622, 0.4946], ["O", 0.8698, 0.5968, 0.8766], ["O", 0.1219, 0.4013, 0.4436], ["O", 0.344, 0.7229, 0.9213], ["Nb", 0.5614, 0.2052, 0.5014], ["O", 0.2497, 0.4206, 0.9603], ["O", 0.9279, 0.59, 0.7726], ["O", 0.1907, 0.2504, 0.4907], ["O", 0.9739, 0.3173, 0.7804], ["O", 0.3498, 0.9329, 0.8397], ["O", 0.3435, 0.462, 0.46], ["Nb", 0.0435, 0.529, 0.4603], ["Hf", 0.042, 0.5293, 0.8814], ["O", 0.3782, 0.6743, 0.8579], ["O", 0.5121, 0.0212, 0.754], ["O", 0.202, 0.8654, 0.8929], ["O", 0.8123, 0.189, 0.8977], ["O", 0.9368, 0.0061, 0.5704], ["O", 0.6223, 0.138, 0.9935], ["O", 0.7927, 0.7544, 0.4001], ["Nb", 0.2068, 0.3367, 0.7048], ["O", 0.8844, 0.3971, 0.3783], ["Nb", 0.2124, 0.264, 0.8723], ["O", 0.2704, 0.0585, 0.7746], ["O", 0.3237, 0.2957, 0.7516], ["O", 0.9942, 0.9035, 0.3981], ["Nb", 0.6758, 0.3592, 0.8264], ["O", 0.1457, 0.6196, 0.7818], ["Nb", 0.4661, 0.6137, 0.9033], ["O", 0.8874, 0.4795, 0.4497], ["O", 0.5436, 0.228, 0.55], ["O", 0.9208, 0.7532, 0.8299], ["Nb", 0.9359, 0.1465, 0.5854], ["Nb", 0.3771, 0.9137, 0.4324], ["O", 0.0075, 0.1435, 0.6289], ["O", 0.4921, 0.0077, 0.4072], ["O", 0.3673, 0.1207, 0.6982], ["O", 0.6223, 0.2205, 0.8512], ["Hf", 0.0512, 0.8077, 0.8648], ["O", 0.0693, 0.6878, 0.7117], ["O", 0.9278, 0.2586, 0.4801], ["O", 0.1447, 0.6542, 0.8478], ["O", 0.7704, 0.2345, 0.4103], ["Nb", 0.3702, 0.8615, 0.882], ["O", 0.6382, 0.4092, 0.5954]]}, "structure_after_r2scan": {"lattice_angstrom": [[11.361, 0.0, 0.0], [0.0, 11.361, 0.0], [0.0, 0.0, 39.199]], "sites_fractional": [["Ge", 0.0215, 0.0081, 0.3625], ["Ge", 0.2196, 0.2213, 0.3656], ["Ge", 0.9746, 0.497, 0.3586], ["Ge", 0.2669, 0.7872, 0.362], ["Ge", 0.4823, 0.9767, 0.361], ["Ge", 0.7766, 0.2742, 0.364], ["Ge", 0.4971, 0.5355, 0.3609], ["Ge", 0.7198, 0.7249, 0.357], ["Ge", 0.1288, 0.3792, 0.3296], ["Ge", 0.3667, 0.1214, 0.3283], ["Ge", 0.1254, 0.879, 0.3241], ["Ge", 0.3639, 0.6391, 0.3226], ["Ge", 0.6142, 0.3752, 0.3322], ["Ge", 0.8774, 0.1254, 0.329], ["Ge", 0.6298, 0.8835, 0.325], ["Ge", 0.8649, 0.6242, 0.3213], ["Ge", 0.0028, 0.2518, 0.2917], ["Ge", 0.2506, 0.0007, 0.2886], ["Ge", 0.9995, 0.7507, 0.2892], ["Ge", 0.2511, 0.4991, 0.2898], ["Ge", 0.4981, 0.249, 0.2923], ["Ge", 0.7563, 0.0056, 0.29], ["Ge", 0.5027, 0.7533, 0.289], ["Ge", 0.7386, 0.49, 0.2897], ["Ge", 0.125, 0.125, 0.2536], ["Ge", 0.375, 0.375, 0.2536], ["Ge", 0.125, 0.625, 0.2536], ["Ge", 0.375, 0.875, 0.2536], ["Ge", 0.625, 0.125, 0.2536], ["Ge", 0.875, 0.375, 0.2536], ["Ge", 0.625, 0.625, 0.2536], ["Ge", 0.875, 0.875, 0.2536], ["Ge", 0.0, 0.0, 0.2174], ["Ge", 0.25, 0.25, 0.2174], ["Ge", 0.0, 0.5, 0.2174], ["Ge", 0.25, 0.75, 0.2174], ["Ge", 0.5, 0.0, 0.2174], ["Ge", 0.75, 0.25, 0.2174], ["Ge", 0.5, 0.5, 0.2174], ["Ge", 0.75, 0.75, 0.2174], ["Ge", 0.125, 0.375, 0.1811], ["Ge", 0.375, 0.125, 0.1811], ["Ge", 0.125, 0.875, 0.1811], ["Ge", 0.375, 0.625, 0.1811], ["Ge", 0.625, 0.375, 0.1811], ["Ge", 0.875, 0.125, 0.1811], ["Ge", 0.625, 0.875, 0.1811], ["Ge", 0.875, 0.625, 0.1811], ["Ge", 0.0, 0.25, 0.1449], ["Ge", 0.25, 0.0, 0.1449], ["Ge", 0.0, 0.75, 0.1449], ["Ge", 0.25, 0.5, 0.1449], ["Ge", 0.5, 0.25, 0.1449], ["Ge", 0.75, 0.0, 0.1449], ["Ge", 0.5, 0.75, 0.1449], ["Ge", 0.75, 0.5, 0.1449], ["Ge", 0.125, 0.125, 0.1087], ["Ge", 0.375, 0.375, 0.1087], ["Ge", 0.125, 0.625, 0.1087], ["Ge", 0.375, 0.875, 0.1087], ["Ge", 0.625, 0.125, 0.1087], ["Ge", 0.875, 0.375, 0.1087], ["Ge", 0.625, 0.625, 0.1087], ["Ge", 0.875, 0.875, 0.1087], ["Ge", 0.9957, 0.002, 0.0744], ["Ge", 0.2522, 0.2496, 0.071], ["Ge", 0.9996, 0.4996, 0.0721], ["Ge", 0.254, 0.7458, 0.0712], ["Ge", 0.4947, 0.0021, 0.0725], ["Ge", 0.7518, 0.2519, 0.0716], ["Ge", 0.4993, 0.5032, 0.0717], ["Ge", 0.7539, 0.747, 0.0723], ["Ge", 0.1246, 0.3774, 0.0359], ["Ge", 0.3687, 0.1175, 0.0327], ["Ge", 0.121, 0.8777, 0.0402], ["Ge", 0.3806, 0.6241, 0.0317], ["Ge", 0.6269, 0.381, 0.0359], ["Ge", 0.8721, 0.1189, 0.0363], ["Ge", 0.6254, 0.8774, 0.0397], ["Ge", 0.8753, 0.6182, 0.0338], ["Ge", 0.0231, 0.2223, 0.0043], ["Ge", 0.2174, 0.0037, 0.9993], ["Ge", 0.9737, 0.7818, 0.0051], ["Ge", 0.2363, 0.5102, 0.9977], ["Ge", 0.5225, 0.2325, 0.0036], ["Ge", 0.7289, 0.0086, 0.0015], ["Ge", 0.5353, 0.7392, 0.001], ["Ge", 0.7321, 0.5157, 0.9964], ["Nb", 0.2685, 0.309, 0.4519], ["O", 0.4148, 0.525, 0.3992], ["O", 0.7493, 0.7965, 0.924], ["O", 0.1205, 0.9086, 0.8291], ["O", 0.1505, 0.8396, 0.7631], ["O", 0.9321, 0.054, 0.9429], ["O", 0.4222, 0.4539, 0.8903], ["O", 0.7382, 0.5095, 0.8176], ["Nb", 0.9105, 0.9821, 0.7382], ["O", 0.8405, 0.2535, 0.8326], ["Nb", 0.641, 0.1169, 0.7687], ["O", 0.1297, 0.1258, 0.9858], ["O", 0.2394, 0.8992, 0.3984], ["O", 0.1735, 0.6314, 0.9769], ["O", 0.9994, 0.4778, 0.8295], ["Nb", 0.392, 0.3753, 0.935], ["O", 0.542, 0.1967, 0.6317], ["O", 0.9431, 0.3974, 0.907], ["O", 0.3346, 0.2408, 0.8378], ["O", 0.6789, 0.9839, 0.8855], ["O", 0.7729, 0.4683, 0.955], ["O", 0.1404, 0.1782, 0.7136], ["O", 0.1055, 0.183, 0.8364], ["O", 0.9504, 0.28, 0.9678], ["O", 0.4956, 0.2873, 0.9608], ["Nb", 0.6158, 0.2304, 0.5889], ["O", 0.2805, 0.2631, 0.4058], ["O", 0.1149, 0.3222, 0.6664], ["O", 0.6371, 0.5817, 0.9068], ["O", 0.6593, 0.287, 0.4799], ["Nb", 0.875, 0.8934, 0.94], ["O", 0.1306, 0.4284, 0.7331], ["Nb", 0.7475, 0.3461, 0.4409], ["O", 0.0758, 0.6619, 0.9069], ["O", 0.9783, 0.0185, 0.6972], ["O", 0.1821, 0.4051, 0.8762], ["O", 0.7646, 0.1526, 0.5867], ["O", 0.1601, 0.6196, 0.4525], ["O", 0.4536, 0.5302, 0.9484], ["O", 0.4491, 0.9606, 0.9083], ["Nb", 0.017, 0.2996, 0.5045], ["O", 0.7112, 0.3889, 0.8769], ["O", 0.8868, 0.2467, 0.6887], ["O", 0.537, 0.7715, 0.892], ["O", 0.9139, 0.8216, 0.7464], ["O", 0.7156, 0.9827, 0.955], ["O", 0.6151, 0.6279, 0.3731], ["O", 0.227, 0.6688, 0.3904], ["O", 0.3065, 0.9994, 0.4616], ["O", 0.5552, 0.2024, 0.7224], ["Nb", 0.7767, 0.4909, 0.9056], ["Nb", 0.2857, 0.6268, 0.8186], ["O", 0.5258, 0.823, 0.9624], ["O", 0.107, 0.1246, 0.3799], ["O", 0.0191, 0.4666, 0.5005], ["Nb", 0.3764, 0.3226, 0.7984], ["O", 0.3241, 0.2424, 0.909], ["O", 0.4795, 0.1862, 0.7854], ["Hf", 0.1829, 0.7569, 0.9409], ["O", 0.3611, 0.3464, 0.6828], ["O", 0.0067, 0.7916, 0.9596], ["Nb", 0.3094, 0.6111, 0.4287], ["Nb", 0.8812, 0.5888, 0.8181], ["O", 0.3671, 0.4995, 0.8027], ["O", 0.7595, 0.0442, 0.7386], ["O", 0.9922, 0.2442, 0.5499], ["Nb", 0.0127, 0.1788, 0.6756], ["Nb", 0.7453, 0.0964, 0.8579], ["O", 0.643, 0.6386, 0.987], ["O", 0.6384, 0.4232, 0.4206], ["O", 0.3301, 0.7588, 0.7944], ["O", 0.3857, 0.7469, 0.4423], ["Nb", 0.3951, 0.1104, 0.7446], ["Nb", 0.9425, 0.7498, 0.4104], ["O", 0.9548, 0.8763, 0.8982], ["Nb", 0.074, 0.4328, 0.7786], ["O", 0.9851, 0.0618, 0.7737], ["O", 0.9463, 0.7119, 0.454], ["Hf", 0.4797, 0.2227, 0.6786], ["O", 0.8535, 0.878, 0.9929], ["O", 0.8952, 0.0408, 0.8397], ["Nb", 0.9459, 0.2085, 0.9241], ["Nb", 0.2442, 0.9069, 0.7989], ["O", 0.235, 0.9044, 0.9654], ["Nb", 0.0502, 0.7091, 0.7523], ["O", 0.9954, 0.5941, 0.3959], ["O", 0.1991, 0.367, 0.7993], ["O", 0.6879, 0.047, 0.8082], ["O", 0.5296, 0.3782, 0.8144], ["O", 0.4201, 0.8314, 0.3651], ["O", 0.399, 0.2384, 0.4731], ["Nb", 0.6032, 0.8901, 0.924], ["O", 0.7004, 0.2666, 0.7813], ["O", 0.0899, 0.1884, 0.9026], ["Nb", 0.9676, 0.1642, 0.8133], ["O", 0.5692, 0.049, 0.4853], ["O", 0.8721, 0.5841, 0.8747], ["O", 0.1002, 0.3964, 0.4373], ["O", 0.3464, 0.7129, 0.9229], ["Nb", 0.5387, 0.1904, 0.4972], ["O", 0.2622, 0.4062, 0.963], ["O", 0.9365, 0.575, 0.7719], ["O", 0.1635, 0.2498, 0.4868], ["O", 0.9771, 0.3018, 0.7806], ["O", 0.3543, 0.918, 0.8397], ["O", 0.3198, 0.4594, 0.4569], ["Nb", 0.0205, 0.5222, 0.454], ["Hf", 0.0431, 0.5155, 0.8812], ["O", 0.3819, 0.6728, 0.8589], ["O", 0.5132, 0.0025, 0.7532], ["O", 0.2058, 0.8512, 0.8923], ["O", 0.8139, 0.1815, 0.8975], ["O", 0.956, 0.9966, 0.5676], ["O", 0.6376, 0.1371, 0.9954], ["O", 0.7865, 0.7584, 0.3976], ["Nb", 0.2112, 0.3209, 0.7044], ["O", 0.8775, 0.3901, 0.3751], ["Nb", 0.2154, 0.25, 0.8733], ["O", 0.276, 0.0437, 0.7739], ["O", 0.3286, 0.2788, 0.7506], ["O", 0.9882, 0.9038, 0.3958], ["Nb", 0.6824, 0.3435, 0.8257], ["O", 0.1553, 0.6027, 0.7818], ["Nb", 0.4711, 0.6057, 0.9051], ["O", 0.861, 0.4712, 0.4466], ["O", 0.535, 0.199, 0.5466], ["O", 0.9278, 0.7412, 0.8283], ["Nb", 0.9309, 0.1339, 0.5832], ["Nb", 0.3633, 0.9167, 0.4291], ["O", 0.9977, 0.1403, 0.6278], ["O", 0.4815, 0.0117, 0.4052], ["O", 0.3689, 0.1043, 0.6964], ["O", 0.6249, 0.2077, 0.8509], ["Hf", 0.0546, 0.7967, 0.8643], ["O", 0.0835, 0.6706, 0.7117], ["O", 0.9015, 0.254, 0.4783], ["O", 0.1486, 0.6441, 0.8477], ["O", 0.7648, 0.2236, 0.4067], ["Nb", 0.3733, 0.8459, 0.882], ["O", 0.6451, 0.3776, 0.5892]]}, "definitions": "The barrier for holes is the channel's valence edge less the insulator's, and that for electrons is the insulator's conduction edge less the channel's. By our own rule, the glass's valence edge passes over one filled level for every 20 anions, which in oxides usually puts it 0.2 to 0.7 eV under the highest, and with nitrogen can put it further. Its conduction edge passes over up to as many empty levels that are spread over fewer than ten atoms.", "run_times": ["r²SCAN and HSE06 on the channel's crystal in our DFT code (8 atoms): 44 s on 16 vCPUs (Intel Xeon).", "melt, quench and vibrations of the glass with PET-MAD, 6 runs (100 atoms): 1,700 to 2,120 s each on 4 vCPUs (AMD EPYC).", "r²SCAN relaxation of the glass in our DFT code, 6 runs (100 atoms): 446 to 1,122 s each on 16 vCPUs (AMD EPYC, Intel Xeon).", "levels of the glass in our DFT code, once with HSE06 and twice with dielectric-dependent PBE0, 6 runs (100 atoms): 338 to 763 s each on 16 vCPUs (AMD EPYC, Intel Xeon).", "melt and quench of the insulator on the channel with PET-MAD, 10 runs (228 atoms): 1,002 to 1,416 s each on 16 vCPUs (AMD EPYC).", "r²SCAN relaxation of the stack in our DFT code, 10 runs (228 atoms): 453 to 1,365 s each on 16 vCPUs (AMD EPYC, Intel Xeon)."]}